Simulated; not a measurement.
{"formula": "Ti2MnSi2", "space_group": "Immm", "property": "electric field gradients and quadrupole couplings", "method": {"name": "r²SCAN", "program": "dft", "known_error": "In our tests on 74 crystals, none a known magnet or with a U, 83 quadrupole couplings lay typically 10% from the measured ones, but small ones can be far off, and in four salts with nearly degenerate d orbitals Fe's Mössbauer splittings were mostly 1.6 to 3 times too large."}, "notes": ["The gradients are for atoms at rest. Vzz is the tensor's principal value of largest size. A coupling is the size of eQVzz/h, for the isotope's tabulated quadrupole moment Q (Stone, IAEA, INDC(NDS)-0833, 2021).", "The gradients are those of the magnetic state, whose order, uneven filling of the orbitals or slight distortion can give a site a gradient or an asymmetry that the structure's symmetry forbids. Where it makes a site's atoms differ, the largest is given. An NQR line leaves out the hyperfine field of that order, which would split it.", "The remaining notes are on the crystal's structure and ground state.", "r²SCAN can give a metal moments that are too large, or that the real one lacks, and can choose the wrong order."], "caution": "Some of these results are doubtful; see the notes after them.", "structure": {"cell": {"a": 3.722, "b": 5.213, "c": 7.467}, "sites": [["Ti", "4i", 0, 0, 0.2968], ["Mn", "2b", 0, 0.5, 0.5], ["Si", "4g", 0, 0.277, 0]], "relaxed_in": "r²SCAN", "starting_structure": "a calculated one from the Alexandria database"}, "values": {"sites": {"Ti": {"Vzz_1e21_V_per_m2": -2.95, "asymmetry": 0.25, "isotope": "49Ti", "quadrupole_coupling_size_MHz": 17.6, "highest_NQR_line_MHz": 3.75}, "Mn": {"Vzz_1e21_V_per_m2": 0.68, "asymmetry": 0.74, "Vzz_axis": "along b", "isotope": "55Mn", "quadrupole_coupling_size_MHz": 5.46, "highest_NQR_line_MHz": 1.51}, "Si": {"Vzz_1e21_V_per_m2": 2.53, "asymmetry": 0.56}}}, "ground_state": {"method": "r²SCAN", "program": "dft", "energy_above_hull_meV_per_atom": 53, "magnetic_order": "antiferromagnetic"}, "notes_on_the_results": {"notes": ["By Löwdin's projections, Mn's d orbitals hold 5.77 electrons, and dxy + dx²−y² − (dxz + dyz)/2 − dz² is +0.02, with z along the axis of Vzz. These counts move charge from anions to cations, so they compare only between sites with like neighbours, and to about 0.03 electron. A positive imbalance makes Vzz more positive, but uneven p orbitals, which aren't counted, often outweigh it.", "At Ti and Si, a coarser mesh of k-points may change the gradient by up to a quarter, or by 0.04 × 10²¹ V/m² where it is small."]}, "run_times": {"this_property": ["r²SCAN single point with electric field gradients, 2 runs (10 atoms, spin-polarised): 28 s (1,296 k-points) and 32 s (2,640 k-points) on 16 vCPUs (AMD EPYC).", "r²SCAN single point (10 atoms, 600 k-points, spin-polarised): 12 s on 16 vCPUs (AMD EPYC).", "Together these used 19 vCPU-minutes."]}}